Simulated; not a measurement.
{"formula": "FrCe2Br8", "space_group": "P-1", "property": "magnetic ground state among collinear orders", "method": {"name": "r²SCAN+U (U = 1 eV on Ce)", "program": "dft", "known_error": "On oxides and halides of Ce and uranium we have tested it on only two measured magnets, which are too few to give its error."}, "notes": ["The moments are spins alone, and a site's is that within a sphere whose radius is about 0.4 of its atom's shortest bond.", "A label such as Br3 counts that element's sites, in the structure's order.", "The values with spin–orbit coupling rest on a further run, with no atom moved and the spins started along c. All the others leave it out.", "Nearly all the compounds of Fr from which the hull is built are copies of like elements' compounds, so a missing competing phase is likelier than usual.", "In our tests on UO₂, CeO₂ and CeF₃, the gap in r²SCAN+U was about 1 to 3 eV too narrow (against the measured gaps in Chen and Kaltsoyannis, J. Phys. Chem. C 126, 11426, 2022; Lukens et al., Chemical Science, 2023; and Itoh et al., Journal of Luminescence, 2009)."], "caution": "Some of these results are doubtful; see the notes after them.", "values": {"magnetic_order": "ferromagnetic", "kind_of_order_is_decided_in_this_method": false, "net_moment_μB_per_formula_unit": 1.0, "magnetisation_T": 0.027, "site_moments_μB": {"Ce": 0.59, "Br3": -0.03}, "with_spin_orbit": {"sizes_of_spin_moments_μB": {"Ce": 0.57}, "net_spin_moment_μB_per_formula_unit": 0.98}, "without_it_on_the_same_k_points": {"sizes_of_spin_moments_μB": {"Ce": 0.59}, "net_spin_moment_μB_per_formula_unit": 1.0}, "list_of_orders": [{"order": "spins opposed in none of the Ce–Ce pairs at 4.53 Å, none at 4.73 Å and all at 7.85 Å", "energy_meV_per_magnetic_atom": -0.9}, {"order": "spins opposed in all of the Ce–Ce pairs at 4.53 Å, none at 4.73 Å and none at 7.85 Å", "energy_meV_per_magnetic_atom": -0.7}, {"order": "spins opposed in all of the Ce–Ce pairs at 4.53 Å, none at 4.73 Å and all at 7.85 Å", "energy_meV_per_magnetic_atom": -0.7}, {"order": "parallel spins", "energy_meV_per_magnetic_atom": 0}]}, "structure": {"cell": {"a": 7.086, "b": 7.143, "c": 9.307, "alpha": 92.28, "beta": 110.12, "gamma": 101.71}, "sites": [["Fr", "1a", 0, 0, 0], ["Ce", "2i", 0.229, 0.3093, 0.56], ["Br", "2i", 0.0771, 0.5872, 0.7119], ["Br", "2i", 0.1576, 0.9178, 0.4111], ["Br", "2i", 0.434, 0.3426, 0.3309], ["Br", "2i", 0.4364, 0.1876, 0.835]], "relaxed_in": "r²SCAN+U (U = 1 eV on Ce)", "starting_structure": "a guess, made by putting other elements into another crystal's structure, with its cell estimated from like compounds, by learned potentials and a fit to DFT's volumes"}, "ground_state": {"method": "r²SCAN+U", "program": "dft", "energy_above_hull_meV_per_atom": 45}, "notes_on_the_results": {"notes": ["By their coarse meshes of k-points, the list's energies can be several meV off.", "The crystal's relaxation began in space group C2/m with 11 atoms in the primitive cell, and didn't keep that symmetry.", "The magnetic order is undecided, since the lowest states are too close to rank with confidence. One of them has opposed spins and no net moment, and the values are for another.", "This is the lowest state found from 23 collinear starts. The list's distances and energies, per Ce, are from rougher runs with fewer k-points, on the structure relaxed from parallel spins. With the two compared states relaxed and with the full k-points, the lowest of them no longer lies lower. The list leaves out further states, from +1.4 up.", "The electrons with a U may settle in several states, and this is the lowest that a search found in this cell. The orbitals with a U have less symmetry than the starting structure, and the atoms were free to follow. An order of f orbitals can distort a crystal far more here than it really does. The moment on Ce is the spin alone, without the orbital moment, which opposes the spin and is usually larger."]}}